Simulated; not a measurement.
{"formula": "BaY2MnS5", "space_group": "I4/mcm", "property": "refractive index and optical absorption", "method": {"name": "r²SCAN by independent particles, moved to HSE06's gap, without excitons, local fields, phonons or spin–orbit coupling", "program": "dft", "known_error": "We have no test on magnets, and in our tests on 54 other crystals with direct gaps over 1.2 eV, it missed the refractive index measured below the gap by 3% on average."}, "notes": ["In a magnet one shift for all transitions is crude, and those within an ion's own shell, which colour many such crystals, are missing.", "The onsets share the error of HSE06's gap. In our tests on eight chalcogenides of divalent manganese, HSE06 missed the measured gap by 0.3 eV on average, and was about 1 eV too narrow in the one oxide.", "Coordinates of k are in the reciprocal axes of the conventional cell.", "The remaining notes are on the crystal's structure and ground state.", "r²SCAN can choose the wrong magnetic order, or give one to a crystal that really has none."], "caution": "The crystal's structure or ground state is in some doubt; see the notes after the results.", "structure": {"cell": {"a": 7.721, "c": 13.65}, "sites": [["Ba", "4a", 0, 0, 0.25], ["Y", "8h", 0.1621, 0.6621, 0], ["Mn", "4b", 0, 0.5, 0.25], ["S", "4c", 0, 0, 0], ["S", "16l", 0.1508, 0.6508, 0.3706]], "relaxed_in": "r²SCAN", "starting_structure": "a guess, made by putting other elements into another crystal's structure, and relaxing or resizing it with learned potentials"}, "values": {"refractive_index_at_long_wavelengths": 2.55, "electronic_permittivity": 6.52, "refractive_index_at_589_nm": 2.76, "refractive_index_at_589_nm_by_polarisation": {"across c": 2.74, "along c": 2.8}, "birefringence_at_long_wavelengths": 0.04, "birefringence_at_589_nm": 0.06, "abbe_number": null, "onset_of_direct_absorption_at_1_per_μm_eV": 2.5, "onset_above_band_gap_eV": 0.41, "onset_of_direct_absorption_at_10_per_μm_eV": 3.21, "direct_absorption_at_589_nm_per_μm": 0, "efficiency_of_an_ideal_solar_cell_0.5_μm_thick_by_direct_absorption_percent": 11.0}, "ground_state": {"method": "r²SCAN", "program": "dft", "energy_above_hull_meV_per_atom": 78, "magnetic_order": "antiferromagnetic"}, "notes_on_the_results": {"notes": ["Every transition is moved up by 0.53 eV, which makes the least direct gap 2.09 eV, as in HSE06. That is also its band gap.", "The transition across r²SCAN's least direct gap, at the zone-boundary point k = (0, 0, 1), is forbidden or nearly so: its Kane energy 2|p|²/m is under 0.01 eV. The first transition at that point whose mean Kane energy is 1 eV or more lies 1.20 eV higher.", "Direct absorption that is under 1 per μm, but can still matter in a thick piece, begins at the least direct gap of 2.09 eV.", "Some polarisation reaches 1 per μm at 2.45 eV, and at 2.61 eV all of them do, a spread of 0.16 eV. By axis, it is first reached at 2.45 eV across c and 2.61 eV along c.", "Up to 9 eV, the mean ε₂, smoothed by 0.1 eV, has a peak of 9.1 at 5.9 eV.", "The mean index rises by 0.2254 from 656 to 486 nm, for an Abbe number of 7.8, which doesn't count, since the crystal absorbs at or near those wavelengths.", "Sunlight (AM1.5G) offers 12.7 mA/cm² above the band gap of 2.09 eV, of which a film 500 nm thick on a mirror, with no reflection at its front, absorbs 6.8. With only the radiative loss of a perfect absorber with that gap, a film's efficiency would be 11.0%.", "The remaining notes are on the crystal's structure and ground state.", "Without a U, the gap in r²SCAN of a compound with moments on an open d shell can be several times too narrow."]}, "run_times": {"this_property": ["HSE06 single point with band energies (18 atoms, 16 k-points, bands at 4 k-points, spin-polarised): 63 s on 16 vCPUs (AMD EPYC).", "r²SCAN single point with independent-particle optics (18 atoms, 5×5×5 k-mesh, 193 bands, k·p interpolation between the k-points, spin-polarised): 82 s on 16 vCPUs (AMD EPYC).", "r²SCAN single point with independent-particle optics (18 atoms, 5×5×5 k-mesh, 1 k-point for the optics, 71 empty bands, spin-polarised): 54 s on 16 vCPUs (AMD EPYC).", "Together these used 53 vCPU-minutes."]}}